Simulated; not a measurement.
{"formula": "MgZrSb", "space_group": "I4/mmm", "property": "orbital make-up of the electronic states", "method": {"name": "r²SCAN, with Löwdin's projections of the states", "program": "our DFT code", "known_error": "In our tests on 61 crystals, our DFT code and VASP agreed within 0.05 eV on a centre and 1 point on a share nine times in ten, but another choice of orbitals often changes a share by 10 to 60% of itself, and typically moves a centre by 0.1 eV, or by 0.3 for an early metal's d and 0.7 for a metal's p."}, "notes": ["Our DFT code projects the states on free atoms' orbitals, made orthogonal by Löwdin's method, and our own script averages over energy, so counts and shares are approximate.", "A shell's centre is the mean energy of the middle 80% of its filled states, over all its element's atoms, and its marks are the means around their 10% and 90% points. Its count includes its share of the bonds, so a formally empty shell has one too.", "Energies are from the Fermi level, and states are counted down to −17 eV. A shell may have gaps between its marks, so its centre is a mean and needn't be a level. Weight in a distant band can pull a mark far out, and the centre too.", "Densities of states are of both spins, and are converged to about 5%, except beside narrow peaks and in dips. Those at the Fermi level are averaged over about 0.1 eV, so beside a steep edge they take in its tail.", "The rest of the states lies in shells that aren't named, such as most elements' outer s, or in no orbital, as between the atoms. Most metals' empty p shells aren't projected on, so their neighbours' counts and shares take in part of that weight.", "These states are calculated without spin–orbit coupling, which would split Sb 5p."], "caution": "The crystal's structure or ground state is in some doubt; see the notes after the results.", "structure": {"cell": {"a": 4.364, "c": 14.818}, "sites": [["Mg", "4e", 0, 0, 0.1607], ["Zr", "4c", 0, 0.5, 0], ["Sb", "4e", 0, 0, 0.3558]], "relaxed_in": "r²SCAN", "starting_structure": "a calculated one, made by putting other elements into a structure from the Materials Project or the Crystallography Open Database and relaxing it with the learned potential PET-OMat"}, "values": {"filled_shells": {"Zr 4d": {"electrons_per_atom": 3.3, "centre_eV": -1.75, "lower_mark_eV": -4.8, "upper_mark_eV": -0.3}, "Sb 5s": {"electrons_per_atom": 1.7, "centre_eV": -9.97, "lower_mark_eV": -10.6, "upper_mark_eV": -7.2}, "Sb 5p": {"electrons_per_atom": 4.2, "centre_eV": -3.21, "lower_mark_eV": -5.0, "upper_mark_eV": -1.5}}, "states_at_the_fermi_level_per_eV_per_atom": 0.47, "mean_states_per_eV_per_atom_in_ranges_from_the_fermi_level": {"−1.5 to 0 eV": 0.59, "−0.3 to 0 eV": 0.5, "0 to 0.3 eV": 0.41, "0 to 1.5 eV": 0.4}, "shares_at_the_fermi_level_percent": {"Zr 4d": 74, "Sb 5p": 12, "Sb 5s": 1, "the rest": 13}, "states_at_the_fermi_level_per_eV_per_atom_of_its_element": {"Zr 4d": 1.04, "Sb 5s": 0.009, "Sb 5p": 0.18}}, "ground_state": {"method": "r²SCAN", "program": "our DFT code", "energy_above_hull_meV_per_atom": 48, "magnetic_order": "none"}, "notes_on_the_results": {"notes": ["Within 1.5 eV of the Fermi level the density of states, per eV and atom and averaged over about 0.1 eV, is highest (0.79) at −1.25 eV. It stays above half of that from −1.58 to +0.18 eV, which reaches beyond those 1.5 eV. Within 1.5 eV of the Fermi level it is lowest (0.22) at +0.70 eV.", "The remaining notes are on the crystal's structure and ground state.", "The crystal lies 48 meV per atom above another structure of this formula, one from Alexandria in space group P4/nmm."]}, "run_times": {"this_property": ["Our DFT code, r²SCAN single point with density of states (6 atoms, 9×9×9 k-mesh, 16×16×16 k-mesh for the density of states): 16 s on 16 vCPUs (AMD EPYC)."]}}